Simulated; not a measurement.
{"step": "Ti(N(CH3)2)3(Cp)* → Ti(cyclo[CCHCHCHCH])(N(CH3)2)3* + H*", "covered_by": "CH3*, 14 in the cell, or 7.7 a nm²", "abbreviations": {"Cp": "cyclopentadienyl, C5H5"}, "face": "C54-TiSi₂(111)", "about": "Part of a network of reactions for the thermal atomic layer deposition of TiSi2 on itself. The slab was cut from the crystal at rev-vdW-DF2's lattice (a = 4.805, b = 8.267, c = 8.541 Å), and is 6.9 Å thick, with its lowest 42% of atoms held and Si outermost. In rev-vdW-DF2 it had the lowest surface energy of 26 endings of 9 low-index faces that aren't polar, each in its smallest cell, at chemical potentials midway between those of the film's equilibria with its two neighbouring solids. In rev-vdW-DF2's tests of this slab with Cl, CO and an adatom, a finer k-mesh than the energies' moved an energy of adsorption by up to 0.01 eV (1.1%), a wider cell (where the site was the same) by 0.006 eV (0.5%), and more held layers by 0.04 eV (3.5%), where the percentages are of those energies' mean size. The film is taken to be this form of the crystal, though it may grow in another, or be amorphous.", "method": "Plane-wave PAW DFT in our DFT code. rev-vdW-DF2 made the structures and vibrations, from starts that learned potentials proposed, and r²SCAN+rVV10, optB88-vdW and RPBE are single points on those structures. optB88-vdW is close kin to rev-vdW-DF2, so their agreement shows little. RPBE has no dispersion, so it binds large fragments too weakly, to the slab and to each other. A star marks what is adsorbed. Energies are electronic, with no zero-point energy unless they say so. PET-MAD ran with D3 dispersion. The slab is Ti32Si64, with its lowest 40 atoms held, in a cell of 1.82 nm² by 30 Å, with a dipole correction. Its k-mesh is 2×2 shifted for structures and 2×2 shifted for energies, which are extrapolated from a Gaussian smearing of 0.2 eV. Each energy had a search for lower electronic states. rev-vdW-DF2's also tested for a magnet, and the other methods have spin only where it found one. In a bond or a structure the slab's atoms are marked (s) and the layer's (l), and z is from the slab's highest atom under the layer alone. Atoms count as bonded within 1.22 times the sum of their covalent radii plus 0.1 Å, and hollows of different stacking aren't told apart. Wavenumbers are with the slab held still, so by the reduced mass the stretch of a bond to one of its atoms is too low, by up to about half where that atom is much the lighter. The layer is held still too, so the stretch of a heavy atom's bond to one of its light atoms can be several times too low. The layer's copies are spectators, and whatever the equation names is added to them. Every structure has that same count, which stay whole on the slab but are arranged anew, and its energy is taken against the layer alone, as its own search arranged it, which needn't be the lowest way. What is added can squeeze the spectators into the rest of a small cell, which can cost more than on a wide face at this coverage. Only a metal atom that is added, bare or in a complex, may bond to spectators, and not if one of its ligands is their like. Any other bond to one counts as another species, and so as another step. Whether such a layer would form, or last at a process's temperature, isn't tested here. Each reactant and product is at its lowest found, in a cell of its own with the whole layer. But Ti(N(CH3)2)3(Cp)* was sought by landing the free molecule, so a lower form may lie behind a barrier. A path may pass through such a form, and the values still count from the given one.", "the_layer_alone_in_rev-vdW-DF2": {"copies_by_their_bonds": {"C to 1 Si": 12, "C to 1 Si; H to 1 Ti": 2}, "it_rebuilds_the_face": "It moves atoms of the slab by up to about 0.9 Å."}, "search": "The learned potential PET-MAD began 18 scans and 40 guesses with the bonds half made, tried tops in 112 further arrangements of the spectators, and refined the lowest. A further search put DFT's top on the clean face among the spectators. DFT tried only the lowest few paths, and a lower one may exist. Moves between sites, of the spectators too, are taken to be faster than the step.", "known_errors": ["Against 15 barriers of small molecules on Ru, Rh, Ir and NiAl, derived from measurements (three are those of functionals that match molecular beams, one of them RPBE), the mean absolute error was 0.41 eV (46% of the mean size) in rev-vdW-DF2, 0.50 (55%) in r²SCAN+rVV10, 0.35 (39%) in optB88-vdW and 0.16 (18%) in RPBE. On average rev-vdW-DF2 put the 7 from the gas 0.56 eV (77%) too low, the 5 splittings on the surface 0.29 eV (31%) too low and the 3 recombinations 0.28 eV (22%) too high. In rev-vdW-DF2, 29 differences between them of over 0.2 eV (0.87 on average) were 58% off, and 86% had the right sign. So rev-vdW-DF2 missed our pass mark (0.2 eV and 25%, with differences under 50% off and 85% right in sign). RPBE met it. Trends between faces are barely tested. No measured case had a halogen, a precursor or a large ligand, or was on Mo or a silicide.", "In all 26 whole reactions that were checked against tabulated enthalpies (of metal halides, carbonyls and RuO₄), all four methods put the way from the gaseous precursor to the film too far uphill, by a mean 1.6 to 1.9 eV a molecule (47% to 57% of the mean size). Their spread doesn't show this error, and how it's shared among the steps is unknown.", "That check is of clean faces. Among spectators only two values were checked, water's binding among O on Ru and CO's barrier to burning among O on Rh (with 0.44 of a layer, against the measured 0.5), and the mean absolute error was 0.18 eV (20% of the mean size) in rev-vdW-DF2, 0.33 (37%) in r²SCAN+rVV10, 0.18 (21%) in optB88-vdW and 0.27 (30%) in RPBE. These are too few for a pass.", "A lower arrangement may exist. A fragment that is no step's reactant has seldom had such a start.", "Of 161 random states and tops on covered faces, a search twice as long from another seed found one lower by over 0.1 eV for 29 (18%), by 1.12 eV at most, and only a higher one for 25. It found one for 1 of the 2 that had none.", "In 14 random cases with no spin in the narrower cells, VASP's r²SCAN+rVV10 gave the saddles' heights over their two ends within 0.008 eV of this program's on average (1.0% of their mean size), and 0.04 eV at worst."], "outcome": "The top is a saddle that was converged on DFT's forces, with a negative curvature along its mode. DFT relaxations from its two sides gave the structures before and after it. Those could stop at 0.05 eV/Å, so either may be a shelf and no true minimum.", "top_above_the_reactants_eV": {"covered": {"rev-vdW-DF2": 2.84, "r²SCAN+rVV10": 2.81, "optB88-vdW": 3.08, "RPBE": 5.27, "range": "2.46 eV, 70% of their mean size (0.27 eV without RPBE)"}, "clean": {"rev-vdW-DF2": 1.04, "r²SCAN+rVV10": 1.11, "optB88-vdW": 1.17, "RPBE": 1.35}}, "top_above_the_free_molecule_eV": {"covered": {"rev-vdW-DF2": 2.2, "r²SCAN+rVV10": 2.09, "optB88-vdW": 2.17, "RPBE": 5.87, "range": "3.78 eV, 123% of their mean size (0.11 eV without RPBE)", "signs": "agree"}, "clean": {"rev-vdW-DF2": -0.19, "r²SCAN+rVV10": -0.25, "optB88-vdW": -0.21, "RPBE": 1.83}}, "rise_of_the_top_from_the_clean_face_eV": {"rev-vdW-DF2": 2.39, "r²SCAN+rVV10": 2.34, "optB88-vdW": 2.38, "RPBE": 4.04, "range": "1.70 eV, 61% of their mean size (0.05 eV without RPBE)", "signs": "agree"}, "rates": {"about": "By transition-state theory, at kT/h over the highest in free energy of the top and the two sides, with no tunnelling, diffusion or count of equivalent paths. Where two fragments meet, a constant is per site, and is to be multiplied by both coverages. The adsorbate's atoms vibrate harmonically on a rigid slab, with imaginary modes and those under 50 cm⁻¹ raised to that, which understates the entropy of what is loosely bound. They leave out the layer's own vibrations and the entropy of its arrangements. The products apart have no energy here, so no rise to them is counted.", "°C": [200, 300, 400], "forward": {"rev-vdW-DF2_zero_point_change_to_the_top_eV": -0.11, "rev-vdW-DF2_prefactor_over_the_top_at_300_°C_per_s": "3.4e+10", "log10_rate_constant_per_s": {"rev-vdW-DF2": [-18.5, -13.4, -9.9], "r²SCAN+rVV10": [-18.2, -13.2, -9.7], "optB88-vdW": [-21.0, -15.5, -11.6], "RPBE": [-44.3, -34.8, -28.0], "range": [26.1, 21.6, 18.3], "range_without_RPBE": [2.8, 2.3, 1.9]}}, "from_the_gas": {"about": "Of an ideal gas that is trapped at every collision, and then either leaves or takes this step, on 15 sites a nm². It assumes a free way to where the path begins, which may be a ready hole in the layer, so the real chance may be orders of magnitude lower.", "collisions_per_site_and_s_at_10_Pa": [5200.0, 4700.0, 4300.0], "log10_chance_per_collision_if_the_way_in_is_free": {"rev-vdW-DF2": [-31.7, -27.6, -24.7], "r²SCAN+rVV10": [-30.5, -26.6, -23.8], "optB88-vdW": [-31.4, -27.4, -24.5], "RPBE": [-70.7, -59.8, -52.1], "range": [40.2, 33.2, 28.3], "range_without_RPBE": [1.2, 1.0, 0.9]}}}, "in_rev-vdW-DF2": {"apart": {"Ti(N(CH3)2)3(Cp)*": "it lies clear of the slab"}, "along_the_path": {"before": {"eV_against_the_top_on_the_structures_mesh": -2.11, "parting_C35–H36_Å": 1.09, "bonded": "it lies clear of the slab"}, "top": {"eV_against_the_top_on_the_structures_mesh": 0.0, "parting_C35–H36_Å": 1.65, "bonded": "N to 1 Si; C to 1 Ti; H to 1 Si and 1 Ti"}, "after": {"eV_against_the_top_on_the_structures_mesh": -0.38, "parting_C35–H36_Å": 2.65, "bonded": "N to 1 Si; C to 1 Ti; H to 1 Si and 2 Ti"}}, "at_the_top": {"bonds_to_the_slab_Å": {"N24–Si(s)": [2.16], "C35–Ti(s)": [2.35], "H36–Si(s)": [1.77], "H36–Ti(s)": [1.78]}, "own_bonds_Å": {"Ti1–N6": 1.94, "C2–N6": 1.45, "N6–C7": 1.46, "Ti1–N15": 1.97, "C11–N15": 1.46, "N15–C16": 1.46, "Ti1–C20": 2.54, "Ti1–N24": 2.1, "C20–N24": 1.47, "N24–C25": 1.47, "Ti1–C29": 2.3, "Ti1–C31": 2.33, "C29–C31": 1.42, "Ti1–C33": 2.44, "C31–C33": 1.42, "Ti1–C35": 2.59, "C33–C35": 1.44, "Ti1–C37": 2.39, "C29–C37": 1.43, "C35–C37": 1.43}, "bader_charge_e": -0.78, "bader_charges_e": {"Ti1": 1.86, "C2": 0.35, "N6": -1.08, "C7": 0.32, "C11": 0.34, "N15": -1.09, "C16": 0.33, "C20": 0.25, "N24": -1.18, "C25": 0.31, "C29": -0.17, "C31": -0.14, "C33": -0.16, "C35": -0.35, "C37": -0.17}, "work_function_eV": {"the_layer_alone": 3.83, "with_it": 3.18}, "wavenumbers_cm-1": "814i 44 59 67 77 96 99 120 129 147 160 166 183 187 207 216 219 232 240 250 260 264 274 285 289 309 315 324 361 369 379 388 420 431 490 545 549 585 596 758 778 795 812 831 843 872 886 933 940 1009 1012 1030 1031 1033 1048 1055 1061 1081 1102 1104 1107 1114 1115 1120 1133 1172 1176 1212 1222 1276 1338 1370 1375 1380 1382 1385 1402 1406 1410 1412 1419 1426 1432 1433 1436 1444 1446 1447 1456 1458 1496 1661 2789 2837 2844 2849 2852 2865 2883 2889 2895 2898 2901 2955 2962 3015 3024 3031 3041 3073 3113 3128 3151 3203", "to_the_nearest_spectators_Å": ["H38–H(l) 1.72", "H34–H(l) 1.80", "H26–H(l) 1.93"], "structure_Å": "Ti1 0.00 0.00 3.23; C2 -1.32 2.69 4.17; H3 -0.94 3.69 3.87; H4 -1.71 2.80 5.20; H5 -2.15 2.43 3.51; N6 -0.26 1.70 4.13; C7 0.81 2.12 5.04; H8 1.25 3.08 4.71; H9 0.40 2.29 6.06; H10 1.60 1.37 5.11; C11 1.34 -2.30 4.85; H12 0.62 -3.14 4.88; H13 2.00 -2.47 3.99; H14 1.95 -2.36 5.77; N15 0.66 -1.01 4.78; C16 -0.07 -0.83 6.03; H17 -0.65 0.10 6.03; H18 -0.78 -1.67 6.21; H19 0.63 -0.81 6.89; C20 2.08 -0.79 1.99; H21 1.31 -1.51 2.36; H22 2.40 -1.24 1.03; H23 2.91 -0.79 2.71; N24 1.48 0.54 1.83; C25 2.37 1.62 2.28; H26 3.14 1.84 1.52; H27 1.78 2.53 2.45; H28 2.88 1.35 3.22; C29 -2.29 -0.15 3.17; H30 -2.84 0.38 3.95; C31 -1.80 -1.47 3.23; H32 -1.90 -2.16 4.08; C33 -1.16 -1.75 2.00; H34 -0.72 -2.71 1.74; C35 -1.31 -0.64 1.09; H36 0.08 -0.38 0.25; C37 -1.94 0.37 1.88; H38 -2.19 1.35 1.50; Si(s) 1.31 0.74 -0.32; Ti(s) -0.94 -0.43 -1.22; H(l) -3.33 2.61 1.73; H(l) 0.98 -3.29 1.76; H(l) 4.38 0.88 0.41"}}, "notes": ["Ti(N(CH3)2)3(Cp)* is bound differently on the clean face (N to 1 Si), so the two faces' values are of unlike states.", "In RPBE the reactant lies above the free molecule at this structure, so barriers and rates from that state mean little there."], "doubts": ["Some of these results are doubtful; see the notes after them."], "notes_on_the_results": {"doubts": ["Ti(N(CH3)2)3(Cp)*, with the layer, moves an atom of the slab by about 0.87 Å, so it doesn't simply lie on the face as that was cut.", "In rev-vdW-DF2 1 of 4 starts of Ti(N(CH3)2)3(Cp)* didn't stay as they were. The lowest of those moved an atom of the surface by 1.9 Å, 0.11 eV below the given state, which may be short-lived.", "The top, with the layer, moves an atom of the slab by about 1.71 Å, so it doesn't simply lie on the face as that was cut."]}, "run_times": ["a search for a fragment's layers with the learned potential PET-MAD (224 atoms): 9,991 s on 16 vCPUs (Intel Xeon).", "anneals by molecular dynamics, and relaxations with a learned potential, and not DFT (152 atoms): 114 s on one shared H100.", "relaxations with a learned potential, and not DFT (152 atoms): 2 s on one shared H100.", "rev-vdW-DF2 relaxation of a slab in our DFT code, 5 runs (152 atoms): 168 to 363 s each on 16 vCPUs (AMD EPYC, Intel Xeon).", "rev-vdW-DF2 single point on a slab in our DFT code, with a search for lower electronic states, 4 runs (152 to 190 atoms): 41 to 846 s each on 16 vCPUs (AMD EPYC, Intel Xeon).", "a search for a fragment's poses with the learned potential PET-MAD (134 atoms): 1,696 s on 16 vCPUs (AMD EPYC).", "a search for a step's saddles with the learned potential PET-MAD, 3 runs (134 to 190 atoms): 2,603 to 5,353 s each on 16 vCPUs (AMD EPYC, Intel Xeon).", "a search for a fragment's poses among spectators with the learned potential PET-MAD (190 atoms): 2,987 s on 16 vCPUs (Intel Xeon).", "rev-vdW-DF2 search for a saddle and its ends in our DFT code, with the learned potential PET-MAD choosing the steps, 3 runs (190 atoms): 1,272 to 11,217 s each on 16 vCPUs (AMD EPYC, Intel Xeon).", "r²SCAN+rVV10 single point on a slab in our DFT code, with a search for lower electronic states, 2 runs (152 to 190 atoms): 154 to 273 s each on 16 vCPUs (AMD EPYC, Intel Xeon).", "optB88-vdW single point on a slab in our DFT code, with a search for lower electronic states, 2 runs (152 to 190 atoms): 95 to 244 s each on 16 vCPUs (Intel Xeon).", "RPBE single point on a slab in our DFT code, with a search for lower electronic states, 2 runs (152 to 190 atoms): 63 to 78 s each on 16 vCPUs (Intel Xeon).", "rev-vdW-DF2 force constants of an adsorbate by finite differences in our DFT code, 7 runs (190 atoms): 1,567 to 3,332 s each on 16 vCPUs (Intel Xeon)."]}